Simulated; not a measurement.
{"formula": "Zn4TeSe3", "space_group": "R3m", "property": "point defect", "of": {"defect": "Mn on Zn's site", "site": ["Zn", "3a", 0, 0, 0.4943]}, "method": {"name": "r²SCAN+rVV10 supercell at one k-point, searched from several starting structures in PBEsol, corrected for its size, and set against HSE06's band edges", "program": "VASP 6.6.1, with our DFT code for the band edges and the permittivity, and pydefect 0.10.1 for the correction", "known_error": "Twenty-nine levels of Ti to Cu, nearly all in tetrahedral semiconductors, were 0.2 eV from measured ones on average, but both in gaps of over 3.5 eV were 0.8 too high; formation energies were 0.5 eV off for Schottky and Frenkel pairs, nearly all in halides, and a like calculation of neutral oxygen vacancies was 0.8 eV off."}, "notes": ["Charges from +3 to −1 were calculated, in a supercell of 56 atoms whose images lie 10.8 Å apart. There, at one mean-value k-point, away from Γ, VASP relaxed 27 defect structures with PBEsol, and then, with r²SCAN+rVV10, the best at each charge that the defect held. A relaxation stops, often at its first step in the second functional, once it is predicted to gain under 4 meV more in the first or 8 meV in the second, and that gain is counted. One that runs out of steps may have up to 50 meV left. The size correction (after Kumagai and Oba) uses a static permittivity of 9.6 to 9.8 by axis. Of three sites it is on the one that is lowest at a charge of +3, by 0.00 and 0.32 eV in PBEsol. Its other charges were started only there, and on another site its levels may differ. Of the four sites that Zn has, only three were calculated.", "Where Mn has a partly filled d or f shell, its levels are less sure, since r²SCAN misplaces such a shell.", "Only the nearest neighbours are listed, so longer bonds may be left out.", "The remaining notes are on the crystal's structure and ground state.", "Without spin–orbit coupling, a narrow gap in r²SCAN+rVV10 of a compound of Sb, Te, Hg or Tl can be too wide as well as too narrow.", "With spin–orbit coupling a gap in r²SCAN+rVV10 is usually too narrow, so it needn't be nearer the real one than the gap without."], "caution": "Some of these results are doubtful; see the notes after them.", "values": {"host_band_gap_eV": 1.52, "stable_charges": [0], "transition_levels": [], "formation_energy_with_fermi_level_at_valence_band_top_eV": {"0": 0.1}, "formation_energy_with_fermi_level_in_mid_gap_eV": 0.1, "growth_for_these_energies": {"favours_the_defect": "most", "chemical_potentials_from_elements_at_0_K_eV": {"Mn": -0.26, "Zn": -0.06}, "in_equilibrium_with": ["the phases into which the crystal would decompose, in its place", "solid ZnTe from the Materials Project", "solid MnSe from the Materials Project"]}, "unpaired_electrons": {"0": 5}}, "structure": {"cell": {"a": 4.07, "c": 39.843}, "sites": [["Zn", "3a", 0, 0, 0], ["Zn", "3a", 0, 0, 0.2418], ["Zn", "3a", 0, 0, 0.4943], ["Zn", "3a", 0, 0, 0.7469], ["Te", "3a", 0, 0, 0.3077], ["Se", "3a", 0, 0, 0.061], ["Se", "3a", 0, 0, 0.5557], ["Se", "3a", 0, 0, 0.8083]], "relaxed_in": "r²SCAN+rVV10", "starting_structure": "a calculated one from the Alexandria database"}, "ground_state": {"method": "r²SCAN+rVV10", "program": "our DFT code", "energy_above_hull_meV_per_atom": 23, "magnetic_order": "none"}, "notes_on_the_results": {"notes": ["Aligned by the mean electrostatic potential, HSE06's valence-band top lies 0.25 eV below r²SCAN+rVV10's, and its conduction-band bottom 0.27 eV above r²SCAN+rVV10's, whose gap is 1.00 eV with the supercell's settings. These values leave out spin–orbit coupling, which narrows the ground state's gap by 0.27 eV. Unless it is said below, a deep level stays put while those edges move, so its depth changes by that edge's shift.", "The defect is neutral at every Fermi level, with no level in the gap.", "At a charge of 0, with five unpaired electrons and 97% of the atoms' spin on one Mn, it has 4 Se at 2.54 Å, where Zn had 4 Se at 2.47 Å.", "These energies put the crystal 23 meV per atom above its competing phases of other formulas, which is within the functional's error, so it is taken as level with them, which narrows the chemical potentials' range or fixes them.", "With the Fermi level at the valence-band top, the formation energy is 3.07 eV at a charge of +1 and 2.80 eV at −1. By these runs those charges are never stable, and in a larger cell the defect may not keep them.", "Elemental Mn is taken as antiferromagnetic, body-centred cubic δ-Mn. That came out below α-Mn, the real form at room temperature, in the collinear magnetic orders that we calculated."]}, "run_times": {"this_property": ["Our DFT code, r²SCAN single point, 2 runs (8 atoms): 8 s (64 k-points) and 9 s (256 k-points) on 4 vCPUs.", "Our DFT code, r²SCAN single point with band energies, 3 runs (8 atoms): from 7 s (64 k-points, bands at 3 k-points) to 22 s (64 k-points, bands at 48 k-points) on 4 vCPUs, summing to 36 s.", "Our DFT code, HSE06 single point (8 atoms, 100 k-points): 50 s on 16 vCPUs (AMD EPYC).", "Our DFT code, r²SCAN DFPT Γ-point phonons, permittivity and Born charges with their ground state (8 atoms, 128 k-points, 432-point k-mesh for the density and further k-points of its own for the field's response): 63 s on 16 vCPUs (AMD EPYC).", "pydefect, finite-size charge corrections, 25 runs: 2 to 4 s each on 4 vCPUs (AMD EPYC), summing to 70 s.", "Its runs, timed or not, include those on the perfect crystal, and any on an element, but not those behind its hull of competing phases."]}}